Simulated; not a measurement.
{"formula": "RbNd(CO3)2", "space_group": "C2/c", "property": "band gap", "method": {"name": "HSE06, without phonons or spin–orbit coupling", "program": "our DFT code"}, "notes": ["Real 4f levels can lie within the gap, and absorb light below it.", "Coordinates of k are in the reciprocal axes of the conventional cell.", "The remaining notes are on the crystal's structure and ground state.", "Nd is calculated as trivalent, with its 4f electrons held in the core, so their moment and levels are left out. Its PAW file is pslibrary's, regenerated with an added f projector that was set by agreement with VASP."], "values": {"band_gap_eV": 6.02, "gap_type": "direct", "valence_top_at": "zone-boundary point k = (0, 1, 0)", "conduction_bottom_at": "zone-boundary point k = (0, 1, 0)", "least_direct_gap_eV": 6.02}, "structure": {"cell": {"a": 8.856, "b": 9.737, "c": 7.214, "beta": 111.36}, "sites": [["Rb", "4e", 0, 0.1195, 0.25], ["Nd", "4e", 0, 0.6003, 0.25], ["C", "8f", 0.2295, 0.3804, 0.2571], ["O", "8f", 0.0889, 0.3843, 0.1109], ["O", "8f", 0.1741, 0.2195, 0.7237], ["O", "8f", 0.2375, 0.0197, 0.6186]], "relaxed_in": "r²SCAN", "starting_structure": "a calculated one from the Alexandria database"}, "ground_state": {"method": "r²SCAN", "program": "our DFT code", "energy_above_hull_meV_per_atom": 0, "band_gap_eV": 4.76, "magnetic_order_without_4f_moments": "none"}, "notes_on_the_results": {"on_the_method": {"known_error": "In our tests on 19 crystals other than halides to which it gave over 6 eV, HSE06 missed the measured gap, mostly an edge of absorption, by 0.65 eV on average, and was usually too narrow."}}, "run_times": {"this_property": ["Our DFT code, HSE06 single point with band energies (20 atoms, 18 k-points, bands at 4 k-points): 66 s on 16 vCPUs (Intel Xeon)."]}}